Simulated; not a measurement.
{"formula": "SrAgTeF", "space_group": "P4/nmm", "property": "Raman spectrum", "method": {"name": "harmonic modes at Γ, from force constants, Born charges and Raman tensors by perturbation theory in r²SCAN, with Placzek's formula for a powder's areas at 532 nm and 300 K, off resonance", "program": "The DFT code, with our own scripts for the modes, their symmetries and their areas", "known_error": "In our tests on 40 insulators, half of 110 measured Raman lines were met within 1.4%, and nine in ten within 7%; the line of largest area was the one that is measured strongest in 8 of 10 crystals (whose spectra we took from memory), and no efficiency was set against a measured one."}, "notes": ["Strongest means of largest area. Widths aren't calculated, and a narrow line may stand taller.", "Only a few kinds of bond are examined in naming a mode's motion, so it may also stretch others.", "The values leave out spin–orbit coupling.", "The remaining notes are on the crystal's structure and ground state.", "r²SCAN puts Cu's and Ag's filled d levels too high, so such a compound's gap is typically 0.6 to 1.1 eV too narrow, and can close.", "With spin–orbit coupling a gap in r²SCAN is usually too narrow, so it needn't be nearer the real one than the gap without."], "caution": "Some of these results are doubtful; see the notes after them.", "structure": {"origin_choice": 2, "cell": {"a": 4.333, "c": 9.697}, "sites": [["Ag", "2a", 0.75, 0.25, 0], ["Sr", "2c", 0.25, 0.25, 0.3657], ["Te", "2c", 0.25, 0.25, 0.8013], ["F", "2b", 0.75, 0.25, 0.5]], "relaxed_in": "r²SCAN", "starting_structure": "a calculated one from the Materials Project"}, "values": {"lines_allowed_by_symmetry": 8, "strongest_line_cm-1": 72, "strongest_line_percent_of_area": 31, "strongest_line_efficiency_1e-9_per_cm_per_sr": 450, "total_efficiency_1e-9_per_cm_per_sr": 1500, "lines": [{"frequency_cm-1": 54, "symmetry": "Eg", "area_percent_of_strongest": 74, "kinetic_energy_and_motion": "Ag 52%, Te 43%"}, {"frequency_cm-1": 72, "symmetry": "B1g", "area_percent_of_strongest": 100, "kinetic_energy_and_motion": "Ag 100%"}, {"frequency_cm-1": 101, "symmetry": "Eg", "area_percent_of_strongest": 3, "kinetic_energy_and_motion": "Ag 43%, Te 29%, Sr 28%"}, {"frequency_cm-1": 118, "symmetry": "A1g", "area_percent_of_strongest": 53, "kinetic_energy_and_motion": "Te 79%, Sr 21%"}, {"frequency_cm-1": 123, "symmetry": "Eg", "area_percent_of_strongest": 4, "kinetic_energy_and_motion": "Sr 66%, Te 28%"}, {"frequency_cm-1": 151, "symmetry": "A1g", "area_percent_of_strongest": 38, "kinetic_energy_and_motion": "Sr 79%, Te 21%"}, {"frequency_cm-1": 216, "symmetry": "B1g", "area_percent_of_strongest": 50, "kinetic_energy_and_motion": "F 100%; stretches Sr–F"}, {"frequency_cm-1": 255, "symmetry": "Eg", "area_percent_of_strongest": 3, "kinetic_energy_and_motion": "F 98%; stretches Sr–F"}], "optical_modes_by_where_symmetry_allows_them": {"Raman": "2A1g + 2B1g + 4Eg", "infrared": "3A2u + 3Eu"}, "mean_electronic_permittivity": 5.67}, "ground_state": {"method": "r²SCAN", "program": "dft", "energy_above_hull_meV_per_atom": 0, "magnetic_order": "none"}, "notes_on_the_results": {"notes": ["The line at 54 cm⁻¹ is 74% as strong as the strongest, so the calculation's error could make them change places.", "In the vibration at 72 cm⁻¹, with the largest move of an atom taken as 0.1 Å, the first-order changes of length include −0.07 to +0.07 Å for Ag–Te (2.90 Å long).", "With a least direct gap of only 1.86 eV in r²SCAN, the Raman strengths are rough, and in our test a gap of 1.2 eV gave ZnO the wrong strongest line. They grow fast as a gap narrows, so any error in the gap shows in them, and a laser of 2.33 eV that is near the real gap, or above it, gives other strengths, by resonance.", "A separate calculation of its harmonic spectrum, by frozen waves, found no imaginary mode at its own wavevectors."]}, "run_times": {"this_property": ["r²SCAN DFPT Γ-point phonons, permittivity and Born charges with their ground state (8 atoms, 100 k-points, further k-points of its own for the field's response): 46 s on 16 vCPUs (AMD EPYC).", "r²SCAN DFPT Raman tensors and χ⁽²⁾ with their ground state (8 atoms, 108 k-points, 324-point k-mesh for the density and further k-points of its own for the field's response): 2.9 min on 16 vCPUs (AMD EPYC).", "Together these used 58 vCPU-minutes."]}}